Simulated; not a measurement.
{"property": "adsorption energy", "adsorbate": "H", "adsorbate_name": "hydrogen atom", "adsorbate_formula": "H", "surface": "bare CoSi₂(111), ending in a Si–Co–Si trilayer", "series": ["Adsorption of single atoms on bare CoSi₂(111), ending in a Si–Co–Si trilayer, changing the element", "Adsorption of H on bare silicides and aluminides, changing the compound"], "definition": "The energy of the slab with one adsorbate, less those of the relaxed clean slab and the free adsorbate, so that a negative one means binding. It has no zero-point, thermal or spin–orbit term.", "method": "Plane-wave PAW DFT, with a dipole correction and Gaussian smearing of 0.2 eV, extrapolated to none. r²SCAN+rVV10 relaxed the slabs at a cutoff of 570 eV with a shifted 3×3 mesh. rev-vdW-DF2, vdW-DF2 and RPBE each relaxed the lowest structure and its references again, with no search of its own (so a looser form may be lower in it) and with the slab scaled to its own lattice, at 510 eV (570 for vdW-DF2). The free adsorbate is in a box, at Γ with 0.01 eV of smearing. The DFT code's cutoffs are the middle of a smooth edge, and its single points have its search for lower electronic states. The slab's runs have no spin, and that with the adsorbate was tested for a magnetic state.", "slab": "The slab was cut from the bulk crystal, with 3 Si–Co–Si trilayers. The lowest is held at the bulk's places. Its cell has 54 Si and 27 Co, and one adsorbate on one side, which is 0.91 per nm².", "search": "The learned potential PET-MAD with D3 and another learned potential proposed poses from 128 starts and 8 further moves. DFT took a few steps in 9 trials, and went on to relax 3. The search didn't look for reactions with the surface or for sites beneath it, which may lie lower. Starts were put in contact, so a barrier may lie between the gas and a structure here.", "known_errors": "This sort of face wasn't checked against measurements. On others r²SCAN+rVV10 mostly bound small adsorbates too strongly, with mean errors of 23% for atoms, radicals and CO on bare metals, 31% for other molecules there and 41% on bare conducting compounds. Against the RPA on its own structures, on Cu, Ru, Mo and TiN, r²SCAN+rVV10 bound molecules more strongly by 0.42 eV on average (44%, in 38 cases), and atoms and radicals by 0.45 eV (12%, in 17). rev-vdW-DF2 did so by 21% and 13%. In 70 random cases, two searches that were at least as thorough as this one differed by over 0.05 eV in five (by up to 1.2 eV, or about 50%), and in a sixth only one of them found a minimum with the molecule whole. So a lower structure is missed in a few per cent or more. In 25 cases, 1.3 to 2 times the area moved the energy by 0.02 eV on average (1%), and 0.19 at most. On ten metallic faces two more held layers moved CO's and O's energies by 0.06 eV on average (2%), and by 0.13 at most.", "adsorption_energy_eV": {"r²SCAN+rVV10": -2.95, "rev-vdW-DF2": -2.89, "vdW-DF2": -2.62, "RPBE": -2.64}, "agreement": "The 4 functionals agree on the sign. They span 0.33 eV, or 11% of r²SCAN+rVV10's value.", "the_same_from_half_of_H2_eV": {"r²SCAN+rVV10": -0.61, "rev-vdW-DF2": -0.45, "vdW-DF2": -0.17, "RPBE": -0.35}, "in_r²SCAN+rVV10": {"geometry": {"about": "A bond here is a distance within 0.4 Å of the sum of two covalent radii, or 0.3 Å with H.", "binding": "It is bonded to 1 Co of the surface.", "bonds_to_the_surface": {"adsorbate H to surface Co": {"ang": [1.59], "bond_index_ICOBI": [0.24]}}, "height_of_its_lowest_H_over_the_outermost_Si_ang": 0.88, "largest_move_in_the_slab_but_for_H_ang": {"Co": 0.13}, "shortest_distance_to_its_periodic_images_ang": 11.26}, "parts_of_the_energy_eV": {"straining_the_slab": 0.06, "joining_the_two_in_those_shapes": -3.01}, "rVV10's_term_within_the_whole_eV": -0.03, "bader_charges_e": {"net_on_the_adsorbate's_atoms": -0.45, "at_its_closest_bonds_before_and_after": {"surface Co": [-1.02, -0.83]}}, "work_function_clean_and_covered_eV": [5.33, 5.26], "d_band_centre_of_the_clean_site_from_the_fermi_level_eV": {"Co": -1.28}, "moments_muB": {"free_adsorbate": 1.0, "clean_slab": 0.0, "slab_with_the_adsorbate": 0.0, "of_which_on_the_adsorbate_by_hirshfeld": 0.0}, "vibrations": {"about": "Harmonic and unscaled. The slab is fixed. Modes against the surface are rough, and those under 100 cm⁻¹ aren't listed.", "adsorbed_per_cm": [1558, 913, 489], "change_of_zero_point_energy_on_adsorption_eV": 0.18}, "other_relaxed_structures": [{"binding": "It is bonded to 1 Si of the surface.", "closest_bonds": ["adsorbate H to surface Si, 1.50 Å"], "energy_from_the_same_zero_eV": -2.54}], "structure": {"about": "In Å, from the slab's nearest atom, with z along the outward normal.", "cell_ang": [[11.259, 0.0, 0.0], [-5.629, 9.75, 0.0], [0.0, 0.0, 25.0]], "adsorbate": ["H 0.63 -0.36 1.42"], "nearest_atoms_of_the_slab": ["Co 0.00 0.00 0.00", "Si 1.91 -1.10 0.55", "Si -0.01 2.21 0.53", "Si -1.92 -1.09 0.53", "Si 1.88 1.07 -0.91", "Si 0.01 -2.16 -0.91", "Co 3.75 -0.01 -0.11", "Co 1.88 -3.24 -0.11", "Si -1.86 1.07 -0.90", "Si 0.00 0.00 -2.37"]}}, "as_the_other_functionals_relaxed_it": {"rev-vdW-DF2": {"lattice_longer_by_percent": 0.8, "bond_from_its_H_to_Co_ang": 1.61}, "vdW-DF2": {"lattice_longer_by_percent": 3.1, "binding": "It is bonded to 1 Co and 1 Si of the surface.", "bond_from_its_H_to_Co_ang": 1.66}, "RPBE": {"lattice_longer_by_percent": 1.6, "binding": "It is bonded to 1 Co and 1 Si of the surface.", "bond_from_its_H_to_Co_ang": 1.62}}, "orbital_levels_from_the_vacuum_eV": {"about": "An empty level within 1.2 eV of the vacuum is left out.", "r²SCAN+rVV10": {"free_adsorbate": {"highest_filled": -7.98}}}, "runs_below": "They are those on the slab with its adsorbate, and any that ran out of memory. The references' had like inputs, and are left out with their warnings. The first steps were stopped after six on purpose, which the DFT code can call a failure.", "run_times": ["relaxations with a learned potential, and not DFT (82 atoms): 13 s on one shared H100.", "search for poses with the learned potential PET-MAD-S 1.6.0 and D3 (82 atoms): 447 s on 16 vCPUs (AMD EPYC).", "r²SCAN+rVV10 first steps from several poses in the DFT code, 3 runs (82 atoms): 154 to 748 s each on 8 vCPUs (AMD EPYC).", "r²SCAN+rVV10 relaxation (82 atoms): 184 s on 8 vCPUs (AMD EPYC).", "r²SCAN+rVV10 forces at displaced structures, for vibrations, in the DFT code (82 atoms): 437 s on 8 vCPUs (AMD EPYC).", "r²SCAN+rVV10 single point (82 atoms): 467 s on 16 vCPUs (AMD EPYC).", "r²SCAN+rVV10 single point (82 atoms): 275 s on 8 vCPUs (AMD EPYC).", "rev-vdW-DF2 relaxation (82 atoms): 199 s on 8 vCPUs (AMD EPYC).", "rev-vdW-DF2 single point (82 atoms): 89 s on 8 vCPUs (AMD EPYC).", "vdW-DF2 relaxation (82 atoms): 179 s on 8 vCPUs (AMD EPYC).", "vdW-DF2 single point (82 atoms): 102 s on 8 vCPUs (AMD EPYC).", "RPBE relaxation (82 atoms): 128 s on 8 vCPUs (AMD EPYC).", "RPBE single point (82 atoms): 70 s on 8 vCPUs (AMD EPYC)."]}